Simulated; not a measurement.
{"formula": "BiGaO3", "space_group": "R-3", "property": "effective masses", "method": {"name": "r²SCAN+rVV10 without spin–orbit coupling or phonons, as the bare bands' conductivity masses, averaged over each edge's carriers at 300 K", "program": "The DFT code and BoltzTraP2 26.3.1", "known_error": "In our tests against HSE06 with spin–orbit coupling, r²SCAN's mean masses were 8% off for the electrons of 12 semiconductors and 13% off for the holes of nine, which were mostly too light."}, "notes": ["A carrier's mass is the harmonic mean over directions.", "The distance to the next band is the least at one k-point, among the states within 0.1 eV of the edge.", "Spin–orbit coupling on its heavy atoms can change the masses markedly.", "Coordinates of k are in the reciprocal axes of the conventional cell.", "The remaining notes are on the crystal's structure and ground state.", "Without spin–orbit coupling, a wide gap in r²SCAN+rVV10 of an oxide of Bi is typically within about 10% of the measured edge of absorption.", "With spin–orbit coupling a gap in r²SCAN+rVV10 is usually too narrow, so it needn't be nearer the real one than the gap without."], "caution": "The crystal's structure or ground state is in some doubt; see the notes after the results.", "values": {"electron_mass_mₑ": 1.1, "electron_masses_by_direction_mₑ": {"in the ab plane": 0.88, "along c": 2.0}, "electron_density_of_states_mass_mₑ": 3.7, "effective_density_of_conduction_states_at_300_K_per_cm3": 1.8e+20, "conduction_bottom_at": "near k = (0.58, −0.28, 0.44)", "distance_to_the_next_conduction_band_eV": 0.65, "hole_mass_mₑ": 1.7, "hole_masses_by_direction_mₑ": {"in the ab plane": 1.5, "along c": 2.5}, "hole_density_of_states_mass_mₑ": 6.4, "effective_density_of_valence_states_at_300_K_per_cm3": 4.1e+20, "valence_top_at": "near k = (0.64, −0.39, 0.74)", "distance_to_the_next_valence_band_eV": 0.41}, "structure": {"cell": {"a": 5.131, "c": 19.093}, "sites": [["Bi", "6c", 0, 0, 0.108], ["Ga", "6c", 0, 0, 0.3339], ["O", "18f", 0.0008, 0.3606, 0.943]], "relaxed_in": "r²SCAN+rVV10", "starting_structure": "a calculated one from the Open Quantum Materials Database"}, "ground_state": {"method": "r²SCAN+rVV10", "program": "dft", "energy_above_hull_meV_per_atom": 75, "magnetic_order": "none"}, "notes_on_the_results": {"notes": ["The remaining notes are on the crystal's structure and ground state.", "Another structure of this formula, a measured one (COD 4002370) in space group Pcca, lies 59 meV per atom below the crystal."]}, "run_times": {"this_property": ["r²SCAN+rVV10 single point with band energies, 2 runs (10 atoms, 81 k-points): 5 s (bands at 2 k-points) and 16 s (bands at 74 k-points) on 4 vCPUs (AMD EPYC).", "r²SCAN+rVV10 single point with band energies, 4 runs (10 atoms, 81 k-points): from 9 s (bands at 260 k-points) to 12 s (bands at 320 k-points) on 16 vCPUs (AMD EPYC), summing to 42 s.", "BoltzTraP2, band interpolation and Boltzmann transport (10 atoms, 4 bands, 541 irreducible k-points): 8 s on 4 vCPUs (Intel Xeon).", "Together these used 13 vCPU-minutes."]}}